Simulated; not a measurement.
{"formula": "Ti2Ni5Cu", "space_group": "I4/mmm", "property": "relaxed structure and formation energy", "method": {"name": "r²SCAN", "program": "dft", "known_error": "On alloys and other crystals with few anions or none in our tests, it missed measured formation enthalpies by 0.05 eV per atom and volumes by 1.5% on average. Its competing phases and elements may have used any of our builds. Put on one zero, their energies agreed within 0.13 meV per atom in nine of ten, but about one magnetic run in fifty ended in another state."}, "notes": ["A learned potential took the relaxation's first steps, and DFT finished it. No distortion of lower symmetry was looked for, except any that an order of spins or orbitals brings, so the crystal may be unstable against one.", "The hull is built from a list of measured and predicted phases of these elements, in the same method. Most of those were relaxed by a learned potential and then loosely by DFT, which in a few left the potential's cell as it was.", "In our tests the cohesive energies of 22 transition metals missed by 0.4 eV per atom on average, and a compound carries its elements' errors in proportion.", "The states at the Fermi level are averaged over about 0.1 eV.", "A label such as Ni1 counts that element's sites, in the structure's order.", "The formation energy is relative to ω-Ti (lower in r²SCAN than its usual form), ferromagnetic fcc Ni and fcc Cu.", "Our list of phases has no other structure of this formula, so none was compared.", "This is the lowest state found from seven collinear starts."], "structure": {"cell": {"a": 5.161, "c": 6.989}, "sites": [["Ti", "4c", 0, 0.5, 0], ["Ni", "2a", 0, 0, 0], ["Ni", "8f", 0.25, 0.25, 0.25], ["Cu", "2b", 0, 0, 0.5]], "relaxed_in": "r²SCAN", "before_relaxation": {"source": "a calculated one from the Alexandria database", "space_group": "I4/mmm", "cell": {"a": 5.212, "c": 7.07}, "sites": [["Ti", "4c", 0, 0.5, 0], ["Ni", "2a", 0, 0, 0], ["Ni", "8f", 0.25, 0.25, 0.25], ["Cu", "2b", 0, 0, 0.5]]}}, "values": {"formation_energy_eV_per_atom": -0.312, "energy_above_hull_meV_per_atom": 95, "cohesive_energy_eV_per_atom": 4.88, "band_gap_eV": 0.0, "states_at_fermi_level_per_eV_per_atom": 1.2, "unenhanced_sommerfeld_coefficient_mJ_per_K2_per_mol_of_atoms": 2.82, "density_g_per_cm3": 8.08, "volume_Å3_per_atom": 11.64, "magnetic_order": "none", "dimensions_of_bonding": 3, "is_polar": false, "nearest_neighbours_Å": {"Ni–Cu": 2.53, "Ni–Ni": 2.53, "Ti–Ni": 2.53}, "neighbours": {"Ti": "10 Ni (8 at 2.53 and 2 at 2.58 Å) and 2 Cu at 2.58 Å [cuboctahedron]", "Ni1": "8 Ni at 2.53 Å and 4 Ti at 2.58 Å [cuboctahedron]", "Ni2": "6 Ni (2 at 2.53 and 4 at 2.58 Å), 4 Ti at 2.53 Å and 2 Cu at 2.53 Å [cuboctahedron]", "Cu": "8 Ni at 2.53 Å and 4 Ti at 2.58 Å [cuboctahedron]"}, "shortest_distances_of_other_pairs_Å": {"Ti–Ti": 3.49}, "lowest_mixture_of_other_formulas": [{"formula": "TiNi3", "space_group": "P6_3/mmc", "share_of_atoms": 0.75, "formation_energy_eV_per_atom": -0.465, "structure_is_from": "the Materials Project"}, {"formula": "TiNiCu", "space_group": "I4mm", "share_of_atoms": 0.188, "formation_energy_eV_per_atom": -0.309, "structure_is_from": "the Materials Project"}, {"formula": "Cu", "share_of_atoms": 0.062}], "energy_above_that_mixture_meV_per_atom": 95}, "run_times": {"relaxation_and_ground_state": ["The learned potential PET-OMat, first guess at the structure, which DFT may not use (8 atoms): 7 s on 4 vCPUs (Intel Xeon).", "r²SCAN single point, 19 runs: from 5 s (8 atoms, 7×7×7 k-mesh, light settings) to 52 s (8 atoms, 10×10×10 k-mesh, spin-polarised) on 4 vCPUs (AMD EPYC), summing to 6.5 min.", "r²SCAN single point, 2 runs (16 atoms, 192 k-points, spin-polarised, light settings): 10 to 12 s each on 16 vCPUs (AMD EPYC).", "r²SCAN relaxation (8 atoms, 384 k-points, 6 steps): 17 s on 4 vCPUs (AMD EPYC).", "r²SCAN single point with band energies (8 atoms, 8×8×8 k-mesh, bands at 215 k-points): 19 s on 4 vCPUs (AMD EPYC).", "Together these used 35 vCPU-minutes."]}}